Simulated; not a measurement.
{"formula": "La4Ni3Ga", "space_group": "Pmm2", "property": "relaxed structure and formation energy", "method": {"name": "r²SCAN", "program": "dft", "known_error": "On alloys and other crystals with few anions or none in our tests, it missed measured formation enthalpies by 0.05 eV per atom and volumes by 1.5% on average. Its competing phases and elements may have used any of our builds. Put on one zero, their energies agreed within 0.13 meV per atom in nine of ten, but about one magnetic run in fifty ended in another state."}, "notes": ["DFT took every step of the relaxation. No distortion of lower symmetry was looked for, except any that an order of spins or orbitals brings, so the crystal may be unstable against one.", "The hull is built from a list of measured and predicted phases of these elements, in the same method. Most of those were relaxed by a learned potential and then loosely by DFT, which in a few left the potential's cell as it was.", "In our tests the cohesive energies of 22 transition metals missed by 0.4 eV per atom on average, and a compound carries its elements' errors in proportion.", "The states at the Fermi level are averaged over about 0.1 eV.", "A label such as La1 counts that element's sites, in the structure's order.", "The formation energy is relative to double hcp La, ferromagnetic fcc Ni and α-Ga.", "Our list of phases has no other structure of this formula, so none was compared."], "values": {"formation_energy_eV_per_atom": -0.342, "energy_above_hull_meV_per_atom": 34, "cohesive_energy_eV_per_atom": 4.41, "band_gap_eV": 0.0, "states_at_fermi_level_per_eV_per_atom": 0.76, "unenhanced_sommerfeld_coefficient_mJ_per_K2_per_mol_of_atoms": 1.8, "density_g_per_cm3": 6.87, "volume_Å3_per_atom": 24.22, "magnetic_order": "none", "dimensions_of_bonding": 3, "is_polar": true, "nearest_neighbours_Å": {"Ni–Ga": 2.6, "Ni–Ni": 2.69, "La–Ni": 2.88, "La–Ga": 3.07}, "neighbours": {"La1": "3 Ni (2 at 2.93 and 1 at 3.31 Å), 4 Ga at 3.09 Å and 8 La (2 at 3.89, 2 at 3.93 and 4 at 3.97 Å)", "La2": "2 Ga at 3.07 Å, 5 Ni (1 at 3.10 and 4 at 3.14 Å) and 8 La (4 at 3.85, 2 at 3.89 and 2 at 3.93 Å)", "La3": "7 Ni (2 at 2.88, 4 at 3.03 and 1 at 3.50 Å) and 8 La (2 at 3.58, 4 at 3.85 and 2 at 3.89 Å)", "La4": "6 Ni (2 at 2.90 and 4 at 3.04 Å), 1 Ga at 3.50 Å and 8 La (2 at 3.58, 2 at 3.89 and 4 at 3.97 Å)", "Ni1 and Ni2": "2 Ni at 2.69 Å and 7 La at 2.88 to 3.31 Å", "Ni3": "2 Ga at 2.60 Å (118° apart) and 7 La (2 at 2.93, 4 at 3.14 and 1 at 3.50 Å)", "Ga": "2 Ni at 2.60 Å (118° apart) and 7 La (2 at 3.07, 4 at 3.09 and 1 at 3.50 Å)"}, "shortest_distances_of_other_pairs_Å": {"Ga–Ga": 3.89}, "lowest_mixture_of_other_formulas": [{"formula": "La12Ni6Ga", "space_group": "Im-3", "share_of_atoms": 0.396, "formation_energy_eV_per_atom": -0.27, "structure_is_from": "Alexandria"}, {"formula": "LaNiGa", "space_group": "P2_1/c", "share_of_atoms": 0.312, "formation_energy_eV_per_atom": -0.615, "structure_is_from": "the Materials Project"}, {"formula": "LaNi", "space_group": "Cmcm", "share_of_atoms": 0.292, "formation_energy_eV_per_atom": -0.264, "structure_is_from": "the Materials Project"}], "energy_above_that_mixture_meV_per_atom": 34, "lower_form_from_a_second_start": {"space_group": "Pmm2", "cell": {"a": 4.431, "b": 4.483, "c": 9.597}, "sites": [["La", "1a", 0, 0, 0], ["La", "1b", 0, 0.5, 0.316], ["La", "1c", 0.5, 0, 0.483], ["La", "1d", 0.5, 0.5, 0.77], ["Ni", "1a", 0, 0, 0.6844], ["Ni", "1b", 0, 0.5, 0.5913], ["Ni", "1c", 0.5, 0, 0.2092], ["Ga", "1d", 0.5, 0.5, 0.0976]]}}, "structure": {"cell": {"a": 3.891, "b": 4.477, "c": 11.124}, "sites": [["La", "1a", 0, 0, 0], ["La", "1b", 0, 0.5, 0.2907], ["La", "1c", 0.5, 0, 0.512], ["La", "1d", 0.5, 0.5, 0.763], ["Ni", "1a", 0, 0, 0.7026], ["Ni", "1b", 0, 0.5, 0.569], ["Ni", "1c", 0.5, 0, 0.1975], ["Ga", "1d", 0.5, 0.5, 0.0778]], "relaxed_in": "r²SCAN", "before_relaxation": {"source": "a calculated one from the Alexandria database", "space_group": "Pmm2", "cell": {"a": 3.917, "b": 4.436, "c": 11.209}, "sites": [["La", "1a", 0, 0, 0], ["La", "1b", 0, 0.5, 0.2916], ["La", "1c", 0.5, 0, 0.5145], ["La", "1d", 0.5, 0.5, 0.7682], ["Ni", "1a", 0, 0, 0.7096], ["Ni", "1b", 0, 0.5, 0.569], ["Ni", "1c", 0.5, 0, 0.2071], ["Ga", "1d", 0.5, 0.5, 0.0791]]}}, "notes_on_the_results": {"notes": ["Started from a learned potential's guess instead, DFT relaxes the crystal into another form, with space group Pmm2 and 23.83 Å³ per atom, which is 12 meV per atom lower, and which the energy above the hull doesn't count. That form is ferromagnetic, with moments of up to 0.08 μB within atomic spheres.", "Neighbours in that form: La1 has 3 Ni (2 at 2.99 and 1 at 3.03 Å), 4 Ga at 3.29 Å and 6 La (2 at 3.77 and 4 at 3.85 Å). La2 has 5 Ni (1 at 2.64 and 4 at 3.31 Å), 2 Ga at 3.05 Å and 6 La (4 at 3.54 and 2 at 3.77 Å). La3 has 7 Ni (1 at 2.63, 2 at 2.94 and 4 at 3.32 Å) and 6 La (4 at 3.54 and 2 at 3.55 Å). La4 has 6 Ni (2 at 2.80 and 4 at 3.26 Å, the nearest two 105° apart), 1 Ga at 3.14 Å and 6 La (2 at 3.55 and 4 at 3.85 Å). Ni1 has 2 Ni at 2.41 Å (137° apart) and 7 La (2 at 2.94, 1 at 3.03 and 4 at 3.26 Å). Ni2 has 2 Ni at 2.41 Å and 7 La (1 at 2.64, 2 at 2.80 and 4 at 3.32 Å). Ni3 has 2 Ga at 2.48 Å and 7 La (1 at 2.63, 2 at 2.99 and 4 at 3.31 Å). Ga has 2 Ni at 2.48 Å (129° apart) and 7 La (2 at 3.05, 1 at 3.14 and 4 at 3.29 Å).", "The other values and the later notes are of the crystal, and not of that form.", "The relaxed crystal is itself among the listed phases, one from Alexandria.", "No lower state came from starting with parallel spins."]}, "run_times": {"relaxation_and_ground_state": ["The learned potential PET-OMat, first guess at the structure, which DFT may not use (8 atoms): 13 s on 4 vCPUs (AMD EPYC).", "r²SCAN single point, 10 runs (8 atoms): from 21 s (180 k-points, light settings) to 70 s (486 k-points) on 4 vCPUs (AMD EPYC), summing to 7.2 min.", "r²SCAN single point (8 atoms, 486 k-points, spin-polarised): 33 s on 16 vCPUs (AMD EPYC).", "r²SCAN relaxation, 2 runs (8 atoms, 210 k-points): 22 s (6 steps) and 68 s (spin-polarised, 7 steps) on 16 vCPUs (AMD EPYC).", "r²SCAN relaxation (8 atoms, 72 k-points, 5 steps): 29 s on 4 vCPUs (AMD EPYC).", "r²SCAN single point with band energies (8 atoms, 240 k-points, bands at 225 k-points): 23 s on 16 vCPUs (AMD EPYC).", "Together these used 71 vCPU-minutes."]}}